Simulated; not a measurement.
{"formula": "Ba2Cd3Bi4", "space_group": "Cmce", "property": "plasma frequency and Fermi velocity", "method": {"name": "r²SCAN+rVV10", "program": "The DFT code and BoltzTraP2 26.3.1", "known_error": "In our tests on 28 metals, its plasma frequencies missed the measured ones by 13% in the median and were mostly too high, most of all in the magnets Fe and FeSn, at 1.7 and 2.6 times the measured."}, "notes": ["BoltzTraP2 interpolated the bands from 1224 irreducible k-points. The sums over the Fermi surface are at 300 K, without spin–orbit coupling. The plasma frequency is Drude's, unscreened. All electrons are taken to have one mean free path λ, which isn't calculated. Correlations that make electrons heavier are left out."], "structure": {"cell": {"a": 6.959, "b": 17.47, "c": 9.321}, "sites": [["Ba", "8f", 0, 0.1168, 0.4233], ["Cd", "4a", 0, 0, 0], ["Cd", "8e", 0.25, 0.2806, 0.25], ["Bi", "8e", 0.25, 0.4492, 0.25], ["Bi", "8f", 0, 0.1865, 0.0564]], "relaxed_in": "r²SCAN+rVV10", "starting_structure": "a calculated one from the Materials Project"}, "values": {"plasma_frequency_eV": 2.85, "rms_fermi_velocity_1e5_m_per_s": 5.38, "resistivity_times_mean_free_path_1e-16_ohm_m2": 39.5, "lowest_plasma_frequency_eV": 1.3, "highest_plasma_frequency_eV": 4.43, "resistivity_times_mean_free_path_along_best_axis_1e-16_ohm_m2": 19.3, "resistivity_times_mean_free_path_along_worst_axis_1e-16_ohm_m2": 121}, "ground_state": {"method": "r²SCAN+rVV10", "program": "dft", "energy_above_hull_meV_per_atom": 0, "magnetic_order": "none"}, "notes_on_the_results": {"notes": ["The plasma frequency is 4.43 eV along a, 1.74 along c and 1.30 along b, with a root mean square of 2.85. On their own k-mesh, these sums have 0.34 states per eV and atom at the Fermi level.", "The resistivity times λ is 19.3 × 10⁻¹⁶ Ω m² along a, 63.1 along c and 121 along b, with a harmonic mean of 39.5."]}, "run_times": {"this_property": ["r²SCAN+rVV10 single point with band energies, 3 runs (18 atoms, 96 k-points): from 3 s (bands at 37 k-points) to 7 s (bands at 1,224 k-points) on one H100 GPU, summing to 15 s.", "r²SCAN+rVV10 single point with band energies, 6 runs (18 atoms, 96 k-points): from 32 s (bands at 83 k-points) to 79 s (bands at 460 k-points) on 16 vCPUs (AMD EPYC), summing to 5.1 min.", "BoltzTraP2, band interpolation and Boltzmann transport, 5 runs (18 atoms, 6 bands): from 3 s (83 irreducible k-points) to 12 s (1,224 irreducible k-points) on 4 vCPUs (Intel Xeon), summing to 29 s.", "Together these used 83 vCPU-minutes and 15 s of an H100."]}}